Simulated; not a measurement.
{"formula": "KNdSiS4", "space_group": "P2_1", "property": "phonon spectrum", "method": {"name": "harmonic phonons by finite displacements in r²SCAN+rVV10", "program": "Our DFT code for the forces and phonopy 4.13 for the interpolation, with our own scripts for the force constants and sums", "known_error": "In our tests of r²SCAN on insulators without moments, the highest optical frequency at Γ, without any longitudinal shift, was typically 1.3% from the measured one (91 crystals) and the entropy at 298 K 1.2% (62), with nine in ten within about 6 and 4%, but one soft polar mode was 30% too low."}, "notes": ["The force constants are from frozen waves at 8 distinct wavevectors, on a superlattice that is at least 12 Å across.", "The LO–TO splitting is from Born charges and ε∞ found by perturbation theory in our DFT code with r²SCAN.", "The optical frequencies at Γ are without the shift of the longitudinal modes.", "The sums over the modes are given whether or not the crystal survives to each temperature, and leave out anharmonicity and thermal expansion.", "The sums also lack the part of the 4f electrons that are held in the core.", "An instability between the calculated wavevectors could be missed, as could a weak one to a uniform strain.", "The Debye temperature is that of a Debye spectrum with the same mean frequency, and can lie far from the usual one, which rests on the sound waves.", "The dispersion's lines are in the reciprocal axes of the conventional cell, and run from Γ up to the wave that doubles the primitive cell. A point with * is interpolated, which is least sure for the lowest branches, and can make a real mode imaginary. At ζ = 0 the longitudinal modes have their shift for that direction.", "Wavevectors q are in the reciprocal axes of the conventional cell.", "Our tests of these vibrations against measurement had no crystal with a partly filled 4f shell in the core.", "The remaining notes are on the crystal's structure and ground state.", "Nd is calculated as trivalent, with its 4f electrons held in the core, so their moment and levels are left out. Its PAW file is pslibrary's, regenerated with an added f projector that was set by agreement with VASP.", "The gap in r²SCAN+rVV10 is usually too narrow, but the 4f levels that are left out, above all Pr's and Tb's, can really lie inside a wide gap, and make the real one narrower still."], "values": {"has_imaginary_modes": false, "highest_frequency_cm-1": 597, "optical_frequencies_at_gamma_cm-1": [75, 78, 78, 83, 83, 89, 91, 94, 116, 117, 125, 135, 140, 150, 155, 162, 163, 165, 172, 185, 190, 204, 222, 225, 235, 247, 262, 272, 275, 294, 299, 406, 408, 509, 511, 526, 534, 566, 567], "highest_longitudinal_frequency_at_gamma_cm-1": 596, "frequencies_at_zone_boundary_cm-1": {"q = (0, 0, 1/2)": [27, 32, 51, 68, 70, 81, 86, 87, 90, 91, 101, 113, 120, 125, 131, 141, 152, 157, 163, 166, 172, 175, 187, 188, 207, 220, 225, 234, 248, 264, 274, 275, 294, 303, 406, 409, 510, 511, 526, 541, 570, 570], "q = (1/2, 0, 1/2)": [42, 42, 49, 59, 75, 85, 86, 90, 91, 96, 107, 108, 121, 125, 127, 132, 154, 157, 158, 165, 165, 176, 190, 199, 204, 221, 228, 232, 249, 253, 276, 285, 296, 306, 406, 408, 508, 513, 524, 535, 566, 597], "q = (1/2, 0, 0)": [45, 57, 62, 64, 75, 79, 81, 86, 90, 94, 107, 108, 122, 122, 131, 131, 150, 155, 158, 164, 169, 176, 188, 201, 202, 222, 229, 232, 246, 258, 273, 286, 297, 308, 406, 408, 508, 514, 527, 535, 579, 583], "q = (0, 1/2, 0)": [48, 48, 57, 57, 75, 75, 82, 82, 90, 90, 115, 115, 127, 127, 140, 140, 150, 150, 162, 162, 181, 181, 205, 205, 221, 221, 232, 232, 260, 260, 272, 272, 286, 286, 402, 402, 518, 518, 537, 537, 561, 561], "q = (0, 1/2, 1/2)": [51, 51, 60, 60, 76, 76, 84, 84, 92, 92, 116, 116, 129, 129, 138, 138, 148, 148, 162, 162, 179, 179, 203, 203, 224, 224, 232, 232, 259, 259, 272, 272, 285, 285, 403, 403, 516, 516, 536, 536, 563, 563], "q = (1/2, 1/2, 0)": [56, 56, 64, 64, 76, 76, 83, 83, 98, 98, 116, 116, 122, 122, 131, 131, 153, 153, 161, 161, 188, 188, 205, 205, 220, 220, 235, 235, 246, 246, 276, 276, 290, 290, 402, 402, 520, 520, 531, 531, 570, 570], "q = (1/2, 1/2, 1/2)": [60, 60, 67, 67, 73, 73, 81, 81, 97, 97, 116, 116, 121, 121, 131, 131, 153, 153, 162, 162, 188, 188, 204, 204, 220, 220, 235, 235, 245, 245, 276, 276, 290, 290, 402, 402, 519, 519, 530, 530, 571, 571]}, "dispersion_cm-1": {"(ζ, 0, 0)": {"ζ = 0": [0, 0, 0, 75, 79, 79, 83, 84, 90, 91, 94, 116, 117, 125, 135, 140, 150, 159, 162, 163, 172, 185, 189, 199, 204, 223, 225, 235, 247, 265, 275, 280, 294, 311, 406, 409, 509, 512, 526, 540, 566, 586], "ζ = 1/4*": [29, 34, 50, 72, 77, 78, 82, 85, 89, 91, 101, 112, 118, 127, 134, 135, 146, 158, 161, 165, 173, 177, 188, 197, 206, 222, 228, 233, 248, 259, 273, 285, 295, 310, 406, 409, 509, 513, 526, 537, 571, 586], "ζ = 1/2": [45, 57, 62, 64, 75, 79, 81, 86, 90, 94, 107, 108, 122, 122, 131, 131, 150, 155, 158, 164, 169, 176, 188, 201, 202, 222, 229, 232, 246, 258, 273, 286, 297, 308, 406, 408, 508, 514, 527, 535, 579, 583]}, "(0, ζ, 0)": {"ζ = 0": [0, 0, 0, 75, 78, 79, 83, 88, 89, 93, 110, 116, 117, 125, 135, 140, 150, 155, 162, 164, 165, 179, 190, 191, 206, 221, 234, 235, 256, 262, 272, 276, 294, 299, 406, 408, 511, 524, 534, 538, 566, 567], "ζ = 1/4*": [23, 30, 47, 74, 76, 78, 80, 82, 89, 93, 114, 116, 121, 129, 133, 144, 149, 153, 163, 163, 174, 181, 192, 197, 212, 222, 232, 235, 258, 262, 271, 275, 290, 293, 405, 405, 514, 522, 535, 538, 563, 564], "ζ = 1/2": [48, 48, 57, 57, 75, 75, 82, 82, 90, 90, 115, 115, 127, 127, 140, 140, 150, 150, 162, 162, 181, 181, 205, 205, 221, 221, 232, 232, 260, 260, 272, 272, 286, 286, 402, 402, 518, 518, 537, 537, 561, 561]}, "(0, 0, ζ)": {"ζ = 0": [0, 0, 0, 75, 78, 79, 83, 84, 89, 91, 94, 117, 117, 125, 139, 144, 150, 158, 163, 164, 172, 180, 185, 192, 204, 222, 225, 235, 247, 264, 275, 275, 294, 303, 406, 409, 509, 512, 526, 542, 566, 575], "ζ = 1/4*": [18, 21, 35, 72, 74, 81, 82, 86, 88, 93, 97, 115, 117, 125, 138, 140, 151, 158, 163, 164, 172, 178, 186, 189, 205, 221, 225, 235, 248, 264, 274, 275, 294, 303, 406, 409, 509, 512, 526, 542, 567, 573], "ζ = 1/2": [27, 32, 51, 68, 70, 81, 86, 87, 90, 91, 101, 113, 120, 125, 131, 141, 152, 157, 163, 166, 172, 175, 187, 188, 207, 220, 225, 234, 248, 264, 274, 275, 294, 303, 406, 409, 510, 511, 526, 541, 570, 570]}}, "density_of_states": {"bin_width_cm-1": 40, "percent_of_modes": [2, 12, 15, 14, 13, 11, 8, 6, 0, 0, 5, 0, 4, 5, 5]}, "mean_frequency_cm-1": 224, "mean_frequency_by_element_cm-1": {"K": 101, "Nd": 107, "Si": 403, "S": 240}, "debye_temperature_of_the_mean_frequency_K": 431, "widest_gap_cm-1": 99, "branch_groups": [{"branches": 28, "range_cm-1": [0, 237], "kinetic_energy_percent": {"S": 51, "K": 21, "Nd": 21}}, {"branches": 6, "range_cm-1": [244, 311], "kinetic_energy_percent": {"S": 90}}, {"branches": 2, "range_cm-1": [402, 409], "kinetic_energy_percent": {"S": 100}}, {"branches": 4, "range_cm-1": [508, 549], "kinetic_energy_percent": {"Si": 62, "S": 38}}, {"branches": 2, "range_cm-1": [561, 597], "kinetic_energy_percent": {"Si": 65, "S": 34}}], "zero_point_energy_meV_per_atom": 41.8, "vibrational_free_energy_meV_per_atom": {"50 K": 41, "100 K": 37, "200 K": 20, "298 K": -7, "600 K": -130, "1000 K": -352}, "vibrational_entropy_J_per_K_mol_atoms": {"50 K": 3.7, "100 K": 10.6, "200 K": 22.2, "298 K": 30.5, "600 K": 46.8, "1000 K": 59.2}, "isochoric_heat_capacity_J_per_K_mol_atoms": {"50 K": 6.7, "100 K": 13.5, "200 K": 19.6, "298 K": 22.0, "600 K": 24.1, "1000 K": 24.6}, "isochoric_specific_heat_at_298_K_J_per_g_K": 0.454, "mean_on_site_force_constant_N_per_m": {"K": 26, "Nd": 130, "Si": 325, "S": 140}, "rms_displacement_along_one_axis_at_298_K_Å": {"K": 0.159, "Nd": 0.107, "Si": 0.103, "S": 0.117}, "rms_displacement_along_one_axis_at_0_K_Å": {"K": 0.069, "Nd": 0.039, "Si": 0.049, "S": 0.056}, "rms_displacement_by_axis_at_298_K_Å": {"K": {"a": 0.172, "b": 0.171, "c": 0.126}, "Nd": {"a": 0.098, "b": 0.112, "c": 0.107}, "Si": {"a": 0.096, "b": 0.101, "c": 0.106}, "S": {"a": 0.112, "b": 0.124, "c": 0.113}}}, "structure": {"cell": {"a": 6.491, "b": 6.612, "c": 8.554, "beta": 107.76}, "sites": [["K", "2a", 0.2244, 0, 0.433], ["Nd", "2a", 0.2708, 0.0147, 0.9488], ["Si", "2a", 0.2849, 0.487, 0.1857], ["S", "2a", 0.0904, 0.4865, 0.3411], ["S", "2a", 0.0971, 0.4497, 0.9353], ["S", "2a", 0.4817, 0.7502, 0.2187], ["S", "2a", 0.4829, 0.75, 0.7674]], "relaxed_in": "r²SCAN+rVV10", "starting_structure": "a calculated one from the Open Quantum Materials Database"}, "ground_state": {"method": "r²SCAN+rVV10", "program": "our DFT code", "energy_above_hull_meV_per_atom": 0, "magnetic_order_without_4f_moments": "none"}, "notes_on_the_results": {"notes": ["The zone's boundary is listed only where a wave doubles the cell. The softest mode there has 51% of its kinetic energy on Nd and 38% on S, and moves the atoms mostly along b."]}, "run_times": {"this_property": ["Our DFT code, r²SCAN+rVV10 single point (14 atoms, 48 k-points): 34 s on 4 vCPUs (AMD EPYC).", "Our DFT code, r²SCAN+rVV10 single point, 189 runs: from 8 s (14 atoms, 48 k-points) to 29 s (28 atoms, 24 k-points) on 16 vCPUs (AMD EPYC), summing to 59 min.", "Our DFT code, r²SCAN DFPT permittivity and Born charges with their ground state (14 atoms, 24 k-points, 32-point k-mesh for the field's response in a reduced basis, 6×6×6 k-mesh for the sum of the electric susceptibility): 86 s on 16 vCPUs (AMD EPYC).", "phonopy, phonon spectrum and thermal properties from given force constants (14 atoms): 4 s on 4 vCPUs (AMD EPYC).", "phonopy, phonon density of states from given force constants (14 atoms): 2 s on 4 vCPUs (AMD EPYC).", "phonopy, phonon dispersion from given force constants (14 atoms): 2 s on 4 vCPUs (AMD EPYC).", "Together these used 16 vCPU-hours."]}}